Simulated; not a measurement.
{"formula": "K2B12H12", "space_group": "Fm-3", "property": "spin–orbit splittings at the band edges", "method": {"name": "r²SCAN with spin–orbit coupling", "program": "dft", "known_error": "In our tests on 11 semiconductors with no atom heavier than tellurium, r²SCAN's split-off energies were typically 5% under the measured ones (in Carrier and Wei, arXiv:cond-mat/0403409), while its gaps are usually too narrow, and its spin splittings have had only one test against measurement (Sakano et al., arXiv:1205.3005)."}, "notes": ["The bands, and so the gap, were made self-consistent with spin–orbit coupling, with no atom moved.", "The crystal has an inversion, which with time reversal keeps every level twofold, so no band's spins are split.", "Coordinates of k are in the reciprocal axes of the conventional cell.", "The remaining notes are on the crystal's structure and ground state.", "The gap in r²SCAN is typically 20 to 30% too narrow, by our tests."], "structure": {"cell": {"a": 10.551}, "sites": [["K", "8c", 0.25, 0.25, 0.25], ["B", "48h", 0, 0.0837, 0.1363], ["H", "48h", 0, 0.1414, 0.2339]], "relaxed_in": "r²SCAN", "starting_structure": "a measured one from the Crystallography Open Database"}, "values": {"r²SCAN_gap_without_the_coupling_eV": 6.12, "r²SCAN_gap_with_the_coupling_eV": 6.12, "valence_top_at": "near k = (1, 0.33, 0)", "conduction_bottom_at": "Γ", "valence_spin_splitting_meV": 0, "valence_spin_splitting_coefficient_α_eV_Å": 0, "conduction_spin_splitting_meV": 0, "conduction_spin_splitting_coefficient_α_eV_Å": 0}, "ground_state": {"method": "r²SCAN", "program": "dft", "energy_above_hull_meV_per_atom": 0, "magnetic_order": "none"}, "notes_on_the_results": {"notes": ["Without the coupling, neither edge is a threefold level that lies clear of the other bands, so no split-off energy is given."]}, "run_times": {"this_property": ["r²SCAN+SOC single point with band energies (26 atoms, 3×3×3 k-mesh, with a search for the band edges over many further k-points): 6 s on 16 vCPUs (AMD EPYC)."]}}